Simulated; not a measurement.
{"formula": "Co5Ni2Rh", "space_group": "Pmmn", "property": "relaxed structure and formation energy", "method": {"name": "r²SCAN", "program": "dft", "known_error": "On magnetic metals in our tests, it missed measured formation enthalpies by 0.08 eV per atom and volumes by 2% on average. Its competing phases and elements may have used any of our builds. Put on one zero, their energies agreed within 0.13 meV per atom in nine of ten, but about one magnetic run in fifty ended in another state."}, "notes": ["A learned potential took the relaxation's first steps, and DFT finished it. No distortion of lower symmetry was looked for, except any that an order of spins or orbitals brings, so the crystal may be unstable against one.", "The hull is built from a list of measured and predicted phases of these elements, in the same method. Most of those were relaxed by a learned potential and then loosely by DFT, which in a few left the potential's cell as it was.", "In our tests the cohesive energies of 22 transition metals missed by 0.4 eV per atom on average, and a compound carries its elements' errors in proportion.", "The states at the Fermi level are averaged over about 0.1 eV.", "A label such as Co1 counts that element's sites, in the structure's order.", "The formation energy is relative to ferromagnetic fcc Co (lower in r²SCAN than its usual form), ferromagnetic fcc Ni and fcc Rh.", "Our list of phases has no other structure of this formula, so none was compared.", "r²SCAN puts the magnetic metals Cr, Fe and Co too low in energy beside many of their compounds, so one that has been made can seem unstable, most of all where that element is among its competing phases. In our tests, the formation energies of CoSb, Co₂P, Zr₂Co, HfCo₂, FeGe, FeSi and Cr₃Si lay about 0.1 to 0.2 eV per atom above measured ones, but those of Pt's alloys with Cr or Fe (CrPt₃, FePt, FePt₃ and Fe₃Pt) lay about as far below.", "The calculation leaves out spin–orbit coupling, which is strong on Rh, and can change or remove the moments, and with them the order and any gap.", "r²SCAN can give a metal moments that are too large, or that the real one lacks, and can choose the wrong order."], "values": {"formation_energy_eV_per_atom": -0.013, "energy_above_hull_meV_per_atom": 11, "cohesive_energy_eV_per_atom": 4.81, "band_gap_eV": 0.0, "states_at_fermi_level_per_eV_per_atom": 0.55, "unenhanced_sommerfeld_coefficient_mJ_per_K2_per_mol_of_atoms": 1.31, "density_g_per_cm3": 9.62, "volume_Å3_per_atom": 11.11, "magnetic_order": "ferromagnetic", "kind_of_order_is_decided_in_this_method": true, "net_moment_μB_per_formula_unit": 11.51, "dimensions_of_bonding": 3, "is_polar": false, "nearest_neighbours_Å": {"Co–Ni": 2.45, "Co–Co": 2.46, "Ni–Rh": 2.51}, "neighbours": {"Co1": "6 Co (2 at 2.48, 2 at 2.49 and 2 at 2.60 Å), 4 Ni at 2.49 Å and 2 Rh at 2.53 Å [anticuboctahedron]", "Co2": "7 Co (1 at 2.46, 1 at 2.47 and 5 at 2.49 Å), 4 Ni (2 at 2.47, 1 at 2.51 and 1 at 2.52 Å) and 1 Rh at 2.56 Å [anticuboctahedron]", "Co3": "3 Ni (1 at 2.45 and 2 at 2.49 Å), 7 Co at 2.46 to 2.64 Å and 2 Rh at 2.53 Å [anticuboctahedron]", "Ni": "9 Co at 2.45 to 2.52 Å, 2 Rh at 2.51 and 2.52 Å and 1 Ni at 2.56 Å [anticuboctahedron]", "Rh": "4 Ni (2 at 2.51 and 2 at 2.52 Å) and 8 Co (6 at 2.53 and 2 at 2.56 Å) [anticuboctahedron]"}, "lowest_mixture_of_other_formulas": [{"formula": "Co3Ni", "space_group": "P6_3/mmc", "share_of_atoms": 0.458, "formation_energy_eV_per_atom": -0.021, "structure_is_from": "the Materials Project"}, {"formula": "CoNi", "space_group": "Pmma", "share_of_atoms": 0.271, "formation_energy_eV_per_atom": -0.024, "structure_is_from": "our own calculations"}, {"formula": "Co7Rh6", "space_group": "R-3m", "share_of_atoms": 0.271, "formation_energy_eV_per_atom": -0.029, "structure_is_from": "our own calculations"}], "energy_above_that_mixture_meV_per_atom": 11}, "structure": {"origin_choice": 2, "cell": {"a": 4.061, "b": 10.089, "c": 4.337}, "sites": [["Co", "2a", 0.25, 0.25, 0.1831], ["Co", "4e", 0.25, 0.0037, 0.1652], ["Co", "4e", 0.25, 0.1192, 0.6665], ["Ni", "4e", 0.25, 0.6234, 0.6664], ["Rh", "2b", 0.25, 0.75, 0.1654]], "relaxed_in": "r²SCAN", "before_relaxation": {"source": "a calculated one from the Alexandria database", "space_group": "Pmmn", "origin_choice": 2, "cell": {"a": 4.088, "b": 10.182, "c": 4.388}, "sites": [["Co", "2a", 0.25, 0.25, 0.1837], ["Co", "4e", 0.25, 0.0039, 0.1651], ["Co", "4e", 0.25, 0.12, 0.6659], ["Ni", "4e", 0.25, 0.6223, 0.6641], ["Rh", "2b", 0.25, 0.75, 0.1632]]}}, "run_times": {"relaxation_and_ground_state": ["The learned potential PET-OMat, first guess at the structure, which DFT may not use (16 atoms): 11 s on 4 vCPUs (AMD EPYC).", "r²SCAN single point, 2 runs (16 atoms): 14 s (252 k-points, light settings) and 16 s (60 k-points, spin-polarised) on 4 vCPUs (AMD EPYC).", "r²SCAN single point, 47 runs (spin-polarised): from 13 s to 66 s (both of those: 16 atoms, 252 k-points, light settings) on 16 vCPUs, summing to 23 min.", "r²SCAN relaxation, 6 runs (spin-polarised): from 23 s (16 atoms, 210 k-points, 2 steps) to 72 s (16 atoms, 210 k-points, 7 steps) on 16 vCPUs, summing to 4.5 min.", "r²SCAN single point with band energies (16 atoms, 504 k-points, bands at 236 k-points, spin-polarised): 69 s on 16 vCPUs (Intel Xeon).", "Together these used 7.6 vCPU-hours."]}}